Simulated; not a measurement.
{"formula": "In2SnBi2", "space_group": "C2/m", "property": "orbital make-up of the electronic states", "method": {"name": "r²SCAN+rVV10, with Löwdin's projections of the states", "program": "our DFT code", "known_error": "In our tests on 61 crystals, our DFT code and VASP agreed within 0.05 eV on a centre and 1 point on a share nine times in ten, but another choice of orbitals often changes a share by 10 to 60% of itself, and typically moves a centre by 0.1 eV, or by 0.3 for an early metal's d and 0.7 for a metal's p."}, "notes": ["Our DFT code projects the states on free atoms' orbitals, made orthogonal by Löwdin's method, and our own script averages over energy, so counts and shares are approximate.", "A shell's centre is the mean energy of the middle 80% of its filled states, over all its element's atoms, and its marks are the means around their 10% and 90% points. Its count includes its share of the bonds, so a formally empty shell has one too.", "Energies are from the Fermi level, and states are counted down to −17 eV. A shell may have gaps between its marks, so its centre is a mean and needn't be a level. Weight in a distant band can pull a mark far out, and the centre too.", "Densities of states are of both spins, and are converged to about 5%, except beside narrow peaks and in dips. Those at the Fermi level are averaged over about 0.1 eV, so beside a steep edge they take in its tail.", "The rest of the states lies in shells that aren't named, such as most elements' outer s, or in no orbital, as between the atoms.", "These states are calculated without spin–orbit coupling, which would split Bi 6p, In 5p and Sn 5p."], "structure": {"cell": {"a": 9.781, "b": 5.609, "c": 11.042, "beta": 105.94}, "sites": [["In", "4i", 0.0465, 0, 0.1424], ["In", "4i", 0.1423, 0, 0.4241], ["Sn", "4i", 0.2359, 0, 0.7077], ["Bi", "4i", 0.3385, 0, 0.0148], ["Bi", "4i", 0.4455, 0, 0.3348]], "relaxed_in": "r²SCAN+rVV10", "starting_structure": "a calculated one from the Alexandria database"}, "values": {"filled_shells": {"In 5s": {"electrons_per_atom": 1.5, "centre_eV": -4.58, "lower_mark_eV": -7.7, "upper_mark_eV": -1.1}, "In 5p": {"electrons_per_atom": 1.6, "centre_eV": null, "lower_mark_eV": null, "upper_mark_eV": -0.6}, "Sn 5s": {"electrons_per_atom": 1.7, "centre_eV": -6.56, "lower_mark_eV": -9.1, "upper_mark_eV": -1.8}, "Sn 5p": {"electrons_per_atom": 2.3, "centre_eV": -3.01, "lower_mark_eV": -8.3, "upper_mark_eV": -0.6}, "Bi 6s": {"electrons_per_atom": 1.9, "centre_eV": -10.77, "lower_mark_eV": -12.5, "upper_mark_eV": -4.8}, "Bi 6p": {"electrons_per_atom": 3.0, "centre_eV": -2.84, "lower_mark_eV": -7.1, "upper_mark_eV": -0.6}}, "states_at_the_fermi_level_per_eV_per_atom": 0.42, "mean_states_per_eV_per_atom_in_ranges_from_the_fermi_level": {"−1.5 to 0 eV": 0.48, "−0.3 to 0 eV": 0.46, "0 to 0.3 eV": 0.46, "0 to 1.5 eV": 0.54}, "shares_at_the_fermi_level_percent": {"Bi 6p": 40, "In 5p": 25, "Sn 5p": 18, "In 5s": 8, "Sn 5s": 4, "Bi 6s": 3, "the rest": 3}, "states_at_the_fermi_level_per_eV_per_atom_of_its_element": {"In 5s": 0.087, "In 5p": 0.26, "Sn 5s": 0.073, "Sn 5p": 0.37, "Bi 6s": 0.031, "Bi 6p": 0.41}}, "ground_state": {"method": "r²SCAN+rVV10", "program": "our DFT code", "energy_above_hull_meV_per_atom": 124, "magnetic_order": "none"}, "notes_on_the_results": {"notes": ["Part of In 5p lies far down, among the s bands, which pull its lower mark down to −10.6 eV, and can pull its centre too, which comes out at −3.97 eV, so neither is given as a value.", "Within 1.5 eV of the Fermi level the density of states, per eV and atom and averaged over about 0.1 eV, is highest (0.66) at the upper end of that range. Within 1.5 eV of the Fermi level it is lowest (0.42) at the Fermi level."]}, "run_times": {"this_property": ["Our DFT code, r²SCAN+rVV10 single point with density of states (10 atoms, 256 k-points, 1,372-point k-mesh for the density of states): 59 s on 16 vCPUs (AMD EPYC)."]}}